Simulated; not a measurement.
{"material": "amorphous Y₀.₈La₀.₂O₁.₅ on 4H-SiC", "family": "amorphous insulators on GaN and silicon carbide", "design": {"channel": "4H-SiC", "host": "Y", "guest": "La", "share": 0.2, "nitrogen": 0}, "what": "one periodic stack of amorphous Y₀.₈La₀.₂O₁.₅ and 4H-SiC(0001), with two interfaces", "formula": "La7Y29C120H24O66Si120", "method": "Quenched from the melt with the learned potential PET-MAD, and partly relaxed in r²SCAN with the channel's inner planes held. The barriers use this stack's line-up, HSE06 edges for the channel, and dielectric-dependent PBE0 edges for the vibrating glass. The channel is two mirrored halves, whose backs are capped with hydrogen and face each other across a gap.", "check_against_measurements": {"summary": "Barriers for holes were compared with 18 photoemission values from three groups, mostly of simple oxides on GaN. A change of insulator within one group's values was 0.63 eV off, against 1.03 eV for predicting no change, but among the metal oxides alone it was hardly better than predicting no change. Barriers for electrons failed the same check (1.6 eV off, no better than no change), and oxynitrides, the interface's own dipole and the other properties are unchecked.", "properties": {"barrier for holes": {"bar": "missed, with an error in a change of 0.63 eV, where 0.5 was allowed and predicting no change gives 1.03", "least_change_taken_as_resolved": "0.65 eV"}}, "failed": {"barrier for electrons": "an error in a change of 1.63 eV, against a bar of 0.50 and 1.60 for predicting no change"}}, "known_limit": "Against 12 measured cases on GaN and SiC, ten of this method's conduction edges were within about 0.8 eV, as often high as low. MgO's was about 3 eV too low, and that of an oxide of Al and Ti 1.5 eV too high. So a change in the barrier for electrons between insulators was no better than predicting none.", "caveats": ["By our own rule, a cell is partly crystallised if its cations' strongest Bragg peak is over half a perfect crystal's. Glassy ones have 0.15 to 0.4 of it, and some lie between.", "The hybrid's gaps of these glasses can miss those of real films by about 2 eV either way. Silica's is 9.9 eV against a measured 8.9 (Afanas'ev and Stesmans, 2000), and MgO's barriers on GaN are 2.3 eV for holes and 0.1 for electrons, against a measured 1.2 and 2.8 (Supardan and colleagues, 2019)."], "caution": "Some of these results are doubtful; see the notes after them.", "quench_ps": 13.8, "partly_crystallised": false, "strongest_bragg_peak_of_the_cations": 0.338, "barriers_ev": {"electrons": -0.209, "holes": 2.489}, "r2scan_gap_at_one_k_point_ev": 1.532, "largest_force_left_ev_angstrom": 0.202, "structure_from_learned_potential": {"lattice_angstrom": [[9.228, 5.328, 0.0], [-9.228, 5.328, 0.0], [0.0, 0.0, 47.406]], "sites_fractional": [["Si", 0.0028, 0.4992, 0.5784], ["Si", 0.1667, 0.8333, 0.5773], ["Si", 0.0021, 0.9975, 0.5796], ["Si", 0.165, 0.3314, 0.5803], ["Si", 0.3349, 0.669, 0.5791], ["Si", 0.3395, 0.1702, 0.5788], ["Si", 0.5009, 0.5007, 0.5794], ["Si", 0.6679, 0.8316, 0.5778], ["Si", 0.5018, 0.0033, 0.5775], ["Si", 0.6783, 0.3309, 0.5771], ["Si", 0.8312, 0.6593, 0.5786], ["Si", 0.8314, 0.1588, 0.5791], ["C", 0.1685, 0.6664, 0.5651], ["C", 0.3336, 0.0016, 0.5647], ["C", 0.169, 0.1666, 0.5664], ["C", 0.333, 0.4995, 0.5662], ["C", 0.5009, 0.8334, 0.5652], ["C", 0.5072, 0.3355, 0.566], ["C", 0.6665, 0.6642, 0.5651], ["C", 0.8362, 0.9972, 0.5652], ["C", 0.67, 0.1637, 0.5638], ["C", 0.8385, 0.4998, 0.5642], ["C", 0.9978, 0.8303, 0.5652], ["C", 0.9989, 0.3299, 0.5659], ["Si", 0.167, 0.6663, 0.5251], ["Si", 0.3333, 0.0006, 0.525], ["Si", 0.1668, 0.1666, 0.5258], ["Si", 0.3331, 0.4999, 0.5257], ["Si", 0.4999, 0.8331, 0.5252], ["Si", 0.5012, 0.3339, 0.5255], ["Si", 0.6664, 0.666, 0.5252], ["Si", 0.834, 0.9997, 0.5253], ["Si", 0.6675, 0.1661, 0.5246], ["Si", 0.8345, 0.5002, 0.5248], ["Si", 0.9991, 0.8329, 0.5253], ["Si", 0.9996, 0.3325, 0.5256], ["C", 0.1667, 0.5, 0.5118], ["C", 0.3333, 0.8333, 0.5118], ["C", 0.1667, 1.0, 0.5118], ["C", 0.3333, 0.3333, 0.5118], ["C", 0.5, 0.6667, 0.5118], ["C", 0.5, 0.1667, 0.5118], ["C", 0.6667, 0.5, 0.5118], ["C", 0.8333, 0.8333, 0.5118], ["C", 0.6667, 1.0, 0.5118], ["C", 0.8333, 0.3333, 0.5118], ["C", 0.0, 0.6667, 0.5118], ["C", 0.0, 0.1667, 0.5118], ["Si", 0.1667, 0.5, 0.4718], ["Si", 0.3333, 0.8333, 0.4718], ["Si", 0.1667, 1.0, 0.4718], ["Si", 0.3333, 0.3333, 0.4718], ["Si", 0.5, 0.6667, 0.4718], ["Si", 0.5, 0.1667, 0.4718], ["Si", 0.6667, 0.5, 0.4718], ["Si", 0.8333, 0.8333, 0.4718], ["Si", 0.6667, 1.0, 0.4718], ["Si", 0.8333, 0.3333, 0.4718], ["Si", 0.0, 0.6667, 0.4718], ["Si", 0.0, 0.1667, 0.4718], ["C", 0.1667, 0.6667, 0.4585], ["C", 0.3333, 0.0, 0.4585], ["C", 0.1667, 0.1667, 0.4585], ["C", 0.3333, 0.5, 0.4585], ["C", 0.5, 0.8333, 0.4585], ["C", 0.5, 0.3333, 0.4585], ["C", 0.6667, 0.6667, 0.4585], ["C", 0.8333, 0.0, 0.4585], ["C", 0.6667, 0.1667, 0.4585], ["C", 0.8333, 0.5, 0.4585], ["C", 0.0, 0.8333, 0.4585], ["C", 0.0, 0.3333, 0.4585], ["Si", 0.1667, 0.6667, 0.4187], ["Si", 0.3333, 0.0, 0.4187], ["Si", 0.1667, 0.1667, 0.4187], ["Si", 0.3333, 0.5, 0.4187], ["Si", 0.5, 0.8333, 0.4187], ["Si", 0.5, 0.3333, 0.4187], ["Si", 0.6667, 0.6667, 0.4187], ["Si", 0.8333, 0.0, 0.4187], ["Si", 0.6667, 0.1667, 0.4187], ["Si", 0.8333, 0.5, 0.4187], ["Si", 0.0, 0.8333, 0.4187], ["Si", 0.0, 0.3333, 0.4187], ["C", 1.0, 0.5, 0.4056], ["C", 0.1667, 0.8333, 0.4056], ["C", 0.0, 0.0, 0.4056], ["C", 0.1667, 0.3333, 0.4056], ["C", 0.3333, 0.6667, 0.4056], ["C", 0.3333, 0.1667, 0.4056], ["C", 0.5, 0.5, 0.4056], ["C", 0.6667, 0.8333, 0.4056], ["C", 0.5, 1.0, 0.4056], ["C", 0.6667, 0.3333, 0.4056], ["C", 0.8333, 0.6667, 0.4056], ["C", 0.8333, 0.1667, 0.4056], ["Si", 1.0, 0.5, 0.3656], ["Si", 0.1667, 0.8333, 0.3656], ["Si", 0.0, 0.0, 0.3656], ["Si", 0.1667, 0.3333, 0.3656], ["Si", 0.3333, 0.6667, 0.3656], ["Si", 0.3333, 0.1667, 0.3656], ["Si", 0.5, 0.5, 0.3656], ["Si", 0.6667, 0.8333, 0.3656], ["Si", 0.5, 1.0, 0.3656], ["Si", 0.6667, 0.3333, 0.3656], ["Si", 0.8333, 0.6667, 0.3656], ["Si", 0.8333, 0.1667, 0.3656], ["C", 0.1667, 0.6667, 0.3523], ["C", 0.3333, 0.0, 0.3523], ["C", 0.1667, 0.1667, 0.3523], ["C", 0.3333, 0.5, 0.3523], ["C", 0.5, 0.8333, 0.3523], ["C", 0.5, 0.3333, 0.3523], ["C", 0.6667, 0.6667, 0.3523], ["C", 0.8333, 0.0, 0.3523], ["C", 0.6667, 0.1667, 0.3523], ["C", 0.8333, 0.5, 0.3523], ["C", 0.0, 0.8333, 0.3523], ["C", 0.0, 0.3333, 0.3523], ["H", 0.1667, 0.6667, 0.3297], ["H", 0.3333, 0.0, 0.3297], ["H", 0.1667, 0.1667, 0.3297], ["H", 0.3333, 0.5, 0.3297], ["H", 0.5, 0.8333, 0.3297], ["H", 0.5, 0.3333, 0.3297], ["H", 0.6667, 0.6667, 0.3297], ["H", 0.8333, 0.0, 0.3297], ["H", 0.6667, 0.1667, 0.3297], ["H", 0.8333, 0.5, 0.3297], ["H", 0.0, 0.8333, 0.3297], ["H", 0.0, 0.3333, 0.3297], ["Si", 0.0009, 0.5031, 0.9972], ["Si", 0.1618, 0.833, 0.9989], ["Si", 0.0024, 0.0066, 0.0], ["Si", 0.1716, 0.3421, 0.9995], ["Si", 0.328, 0.6717, 0.0001], ["Si", 0.3335, 0.1686, 0.0075], ["Si", 0.4996, 0.5059, 0.9988], ["Si", 0.6597, 0.835, 0.0012], ["Si", 0.4997, 0.0023, 0.9995], ["Si", 0.6691, 0.3341, 0.9998], ["Si", 0.8341, 0.6735, 0.0001], ["Si", 0.8346, 0.1681, 0.9993], ["C", 0.1622, 0.6682, 0.0134], ["C", 0.3315, 0.0005, 0.0131], ["C", 0.1683, 0.1725, 0.0136], ["C", 0.3354, 0.5063, 0.0131], ["C", 0.4956, 0.836, 0.014], ["C", 0.5014, 0.3375, 0.0124], ["C", 0.665, 0.669, 0.0134], ["C", 0.8325, 0.0013, 0.0131], ["C", 0.668, 0.1682, 0.0132], ["C", 0.8338, 0.5035, 0.0122], ["C", 0.0003, 0.839, 0.0133], ["C", 0.0008, 0.3358, 0.0122], ["Si", 0.1651, 0.6662, 0.0528], ["Si", 0.3328, 0.999, 0.0536], ["Si", 0.1662, 0.1675, 0.0539], ["Si", 0.3338, 0.5018, 0.0529], ["Si", 0.4992, 0.8337, 0.0533], ["Si", 0.501, 0.3349, 0.0536], ["Si", 0.6662, 0.6671, 0.0531], ["Si", 0.8329, 0.0, 0.053], ["Si", 0.6677, 0.1669, 0.0529], ["Si", 0.8344, 0.5007, 0.0524], ["Si", 0.9997, 0.8337, 0.053], ["Si", 0.0001, 0.3345, 0.0524], ["C", 0.1667, 0.5, 0.0663], ["C", 0.3333, 0.8333, 0.0663], ["C", 0.1667, 1.0, 0.0663], ["C", 0.3333, 0.3333, 0.0663], ["C", 0.5, 0.6667, 0.0663], ["C", 0.5, 0.1667, 0.0663], ["C", 0.6667, 0.5, 0.0663], ["C", 0.8333, 0.8333, 0.0663], ["C", 0.6667, 1.0, 0.0663], ["C", 0.8333, 0.3333, 0.0663], ["C", 0.0, 0.6667, 0.0663], ["C", 0.0, 0.1667, 0.0663], ["Si", 0.1667, 0.5, 0.1062], ["Si", 0.3333, 0.8333, 0.1062], ["Si", 0.1667, 1.0, 0.1062], ["Si", 0.3333, 0.3333, 0.1062], ["Si", 0.5, 0.6667, 0.1062], ["Si", 0.5, 0.1667, 0.1062], ["Si", 0.6667, 0.5, 0.1062], ["Si", 0.8333, 0.8333, 0.1062], ["Si", 0.6667, 1.0, 0.1062], ["Si", 0.8333, 0.3333, 0.1062], ["Si", 0.0, 0.6667, 0.1062], ["Si", 0.0, 0.1667, 0.1062], ["C", 0.1667, 0.6667, 0.1195], ["C", 0.3333, 0.0, 0.1195], ["C", 0.1667, 0.1667, 0.1195], ["C", 0.3333, 0.5, 0.1195], ["C", 0.5, 0.8333, 0.1195], ["C", 0.5, 0.3333, 0.1195], ["C", 0.6667, 0.6667, 0.1195], ["C", 0.8333, 0.0, 0.1195], ["C", 0.6667, 0.1667, 0.1195], ["C", 0.8333, 0.5, 0.1195], ["C", 0.0, 0.8333, 0.1195], ["C", 0.0, 0.3333, 0.1195], ["Si", 0.1667, 0.6667, 0.1593], ["Si", 0.3333, 0.0, 0.1593], ["Si", 0.1667, 0.1667, 0.1593], ["Si", 0.3333, 0.5, 0.1593], ["Si", 0.5, 0.8333, 0.1593], ["Si", 0.5, 0.3333, 0.1593], ["Si", 0.6667, 0.6667, 0.1593], ["Si", 0.8333, 0.0, 0.1593], ["Si", 0.6667, 0.1667, 0.1593], ["Si", 0.8333, 0.5, 0.1593], ["Si", 0.0, 0.8333, 0.1593], ["Si", 0.0, 0.3333, 0.1593], ["C", 1.0, 0.5, 0.1725], ["C", 0.1667, 0.8333, 0.1725], ["C", 0.0, 0.0, 0.1725], ["C", 0.1667, 0.3333, 0.1725], ["C", 0.3333, 0.6667, 0.1725], ["C", 0.3333, 0.1667, 0.1725], ["C", 0.5, 0.5, 0.1725], ["C", 0.6667, 0.8333, 0.1725], ["C", 0.5, 1.0, 0.1725], ["C", 0.6667, 0.3333, 0.1725], ["C", 0.8333, 0.6667, 0.1725], ["C", 0.8333, 0.1667, 0.1725], ["Si", 1.0, 0.5, 0.2124], ["Si", 0.1667, 0.8333, 0.2124], ["Si", 0.0, 0.0, 0.2124], ["Si", 0.1667, 0.3333, 0.2124], ["Si", 0.3333, 0.6667, 0.2124], ["Si", 0.3333, 0.1667, 0.2124], ["Si", 0.5, 0.5, 0.2124], ["Si", 0.6667, 0.8333, 0.2124], ["Si", 0.5, 1.0, 0.2124], ["Si", 0.6667, 0.3333, 0.2124], ["Si", 0.8333, 0.6667, 0.2124], ["Si", 0.8333, 0.1667, 0.2124], ["C", 0.1667, 0.6667, 0.2258], ["C", 0.3333, 0.0, 0.2258], ["C", 0.1667, 0.1667, 0.2258], ["C", 0.3333, 0.5, 0.2258], ["C", 0.5, 0.8333, 0.2258], ["C", 0.5, 0.3333, 0.2258], ["C", 0.6667, 0.6667, 0.2258], ["C", 0.8333, 0.0, 0.2258], ["C", 0.6667, 0.1667, 0.2258], ["C", 0.8333, 0.5, 0.2258], ["C", 0.0, 0.8333, 0.2258], ["C", 0.0, 0.3333, 0.2258], ["H", 0.1667, 0.6667, 0.2483], ["H", 0.3333, 0.0, 0.2483], ["H", 0.1667, 0.1667, 0.2483], ["H", 0.3333, 0.5, 0.2483], ["H", 0.5, 0.8333, 0.2483], ["H", 0.5, 0.3333, 0.2483], ["H", 0.6667, 0.6667, 0.2483], ["H", 0.8333, 0.0, 0.2483], ["H", 0.6667, 0.1667, 0.2483], ["H", 0.8333, 0.5, 0.2483], ["H", 0.0, 0.8333, 0.2483], ["H", 0.0, 0.3333, 0.2483], ["Y", 0.1522, 0.688, 0.9332], ["O", 0.5043, 0.51, 0.9643], ["O", 0.9259, 0.0052, 0.9047], ["O", 0.5788, 0.3789, 0.7284], ["Y", 0.0249, 0.8763, 0.7058], ["O", 0.8531, 0.2493, 0.9027], ["O", 0.6439, 0.8328, 0.9667], ["Y", 0.6703, 0.2379, 0.715], ["O", 0.9178, 0.9622, 0.8021], ["O", 0.9481, 0.0316, 0.6948], ["Y", 0.4676, 0.6646, 0.9368], ["O", 0.506, 0.0168, 0.6112], ["O", 0.652, 0.654, 0.7945], ["Y", 0.0104, 0.8421, 0.8908], ["Y", 0.1509, 0.0365, 0.8168], ["O", 0.262, 0.2652, 0.7971], ["O", 0.0814, 0.9259, 0.7514], ["La", 0.3643, 0.2117, 0.7517], ["O", 0.6171, 0.9824, 0.7975], ["O", 0.9262, 0.6152, 0.9051], ["O", 0.0122, 0.8068, 0.6625], ["Y", 0.8526, 0.7894, 0.766], ["O", 0.689, 0.509, 0.8485], ["O", 0.3565, 0.5441, 0.8269], ["O", 0.0063, 0.5057, 0.9629], ["O", 0.9597, 0.3335, 0.802], ["O", 0.8244, 0.1433, 0.6136], ["O", 0.6592, 0.7425, 0.6722], ["O", 0.2541, 0.6226, 0.7676], ["O", 0.7983, 0.7313, 0.7214], ["Y", 0.8258, 0.8041, 0.6389], ["O", 0.6503, 0.8166, 0.8566], ["O", 0.1788, 0.7476, 0.719], ["O", 0.2395, 0.0738, 0.6925], ["O", 0.1627, 0.8344, 0.6115], ["La", 0.1328, 0.6793, 0.6482], ["O", 0.802, 0.2612, 0.7516], ["O", 0.1838, 0.3439, 0.9657], ["O", 0.8172, 0.6403, 0.6129], ["Y", 0.8933, 0.3158, 0.6415], ["Y", 0.4777, 0.3889, 0.8241], ["Y", 0.7751, 0.7433, 0.8336], ["Y", 0.1626, 0.7797, 0.7656], ["O", 0.0054, 0.9886, 0.6146], ["Y", 0.809, 0.4067, 0.7836], ["O", 0.326, 0.9198, 0.6569], ["O", 0.319, 0.6758, 0.9659], ["O", 0.6694, 0.8298, 0.6123], ["La", 0.5167, 0.7546, 0.7767], ["O", 0.3675, 0.1643, 0.8448], ["O", 0.6653, 0.6909, 0.9165], ["O", 0.4948, 0.4983, 0.6144], ["Y", 0.4127, 0.711, 0.8617], ["O", 0.9393, 0.6406, 0.7798], ["O", 0.2187, 0.8987, 0.9039], ["O", 0.0111, 0.029, 0.966], ["O", 0.1604, 0.3346, 0.6148], ["Y", 0.7194, 0.9019, 0.7075], ["O", 0.8355, 0.1638, 0.9642], ["Y", 0.7441, 0.0364, 0.8761], ["O", 0.6636, 0.3271, 0.9657], ["Y", 0.4942, 0.07, 0.8164], ["Y", 0.4178, 0.0477, 0.882], ["O", 0.7416, 0.9176, 0.7535], ["O", 0.7405, 0.3359, 0.6717], ["O", 0.0072, 0.8614, 0.8473], ["Y", 0.655, 0.1515, 0.9368], ["La", 0.5305, 0.8859, 0.6437], ["O", 0.3342, 0.6788, 0.6746], ["Y", 0.8308, 0.1012, 0.7819], ["O", 0.3527, 0.1817, 0.6139], ["La", 0.6943, 0.504, 0.9323], ["Y", 0.7662, 0.3767, 0.8738], ["Y", 0.8258, 0.8673, 0.9425], ["Y", 0.1593, 0.2402, 0.6927], ["O", 0.0072, 0.5011, 0.6134], ["O", 0.2808, 0.9664, 0.7944], ["O", 0.4974, 0.0069, 0.9659], ["Y", 0.1901, 0.4279, 0.7941], ["O", 0.5688, 0.976, 0.9039], ["O", 0.1584, 0.831, 0.9653], ["O", 0.4006, 0.4024, 0.6743], ["O", 0.5945, 0.2754, 0.9045], ["O", 0.5732, 0.2962, 0.7958], ["La", 0.0271, 0.2397, 0.9312], ["Y", 0.2573, 0.5754, 0.7164], ["O", 0.8331, 0.6889, 0.9658], ["O", 0.4901, 0.6806, 0.7275], ["Y", 0.1966, 0.0099, 0.6408], ["O", 0.7066, 0.329, 0.6111], ["O", 0.2339, 0.3571, 0.7317], ["Y", 0.3191, 0.4977, 0.6423], ["O", 0.6689, 0.1727, 0.8525], ["O", 0.1007, 0.3932, 0.6725], ["O", 0.4585, 0.0801, 0.7365], ["La", 0.5635, 0.3514, 0.6411], ["O", 0.6038, 0.0147, 0.6931], ["Y", 0.3663, 0.9386, 0.7007], ["O", 0.3978, 0.8937, 0.8496], ["O", 0.3345, 0.6767, 0.6144], ["O", 0.3073, 0.6322, 0.9044], ["Y", 0.5763, 0.5577, 0.7055]]}, "structure_after_r2scan": {"lattice_angstrom": [[9.228, 5.328, 0.0], [-9.228, 5.328, 0.0], [0.0, 0.0, 47.406]], "sites_fractional": [["Si", 0.0002, 0.4971, 0.5779], ["Si", 0.1662, 0.8328, 0.5769], ["Si", 0.9996, 0.9953, 0.5795], ["Si", 0.1648, 0.3312, 0.5802], ["Si", 0.3344, 0.6676, 0.5789], ["Si", 0.3343, 0.1659, 0.5781], ["Si", 0.5, 0.4978, 0.5796], ["Si", 0.6677, 0.8304, 0.5776], ["Si", 0.5006, 0.0046, 0.577], ["Si", 0.6758, 0.3317, 0.5771], ["Si", 0.8321, 0.6604, 0.5779], ["Si", 0.8301, 0.1584, 0.5787], ["C", 0.1674, 0.665, 0.5653], ["C", 0.3322, 1.0, 0.5641], ["C", 0.1661, 0.1652, 0.5662], ["C", 0.3332, 0.4988, 0.5663], ["C", 0.5006, 0.8338, 0.5655], ["C", 0.5039, 0.3325, 0.5661], ["C", 0.6652, 0.6627, 0.5651], ["C", 0.8348, 0.9964, 0.5651], ["C", 0.6693, 0.1648, 0.5637], ["C", 0.8368, 0.4989, 0.564], ["C", 0.9982, 0.8303, 0.5648], ["C", 0.9983, 0.329, 0.5658], ["Si", 0.1667, 0.6661, 0.5251], ["Si", 0.333, 0.0003, 0.5247], ["Si", 0.1661, 0.1662, 0.5257], ["Si", 0.3332, 0.4998, 0.5257], ["Si", 0.4999, 0.8332, 0.5253], ["Si", 0.5008, 0.3334, 0.5255], ["Si", 0.666, 0.6656, 0.5252], ["Si", 0.834, 0.9995, 0.5252], ["Si", 0.6675, 0.1664, 0.5246], ["Si", 0.8341, 0.4999, 0.5247], ["Si", 0.9993, 0.8329, 0.5251], ["Si", 0.9995, 0.3322, 0.5255], ["C", 0.1667, 0.5, 0.5118], ["C", 0.3333, 0.8333, 0.5118], ["C", 0.1667, 1.0, 0.5118], ["C", 0.3333, 0.3333, 0.5118], ["C", 0.5, 0.6667, 0.5118], ["C", 0.5, 0.1667, 0.5118], ["C", 0.6667, 0.5, 0.5118], ["C", 0.8333, 0.8333, 0.5118], ["C", 0.6667, 1.0, 0.5118], ["C", 0.8333, 0.3333, 0.5118], ["C", 0.0, 0.6667, 0.5118], ["C", 0.0, 0.1667, 0.5118], ["Si", 0.1667, 0.5, 0.4718], ["Si", 0.3333, 0.8333, 0.4718], ["Si", 0.1667, 1.0, 0.4718], ["Si", 0.3333, 0.3333, 0.4718], ["Si", 0.5, 0.6667, 0.4718], ["Si", 0.5, 0.1667, 0.4718], ["Si", 0.6667, 0.5, 0.4718], ["Si", 0.8333, 0.8333, 0.4718], ["Si", 0.6667, 1.0, 0.4718], ["Si", 0.8333, 0.3333, 0.4718], ["Si", 0.0, 0.6667, 0.4718], ["Si", 0.0, 0.1667, 0.4718], ["C", 0.1667, 0.6667, 0.4585], ["C", 0.3333, 0.0, 0.4585], ["C", 0.1667, 0.1667, 0.4585], ["C", 0.3333, 0.5, 0.4585], ["C", 0.5, 0.8333, 0.4585], ["C", 0.5, 0.3333, 0.4585], ["C", 0.6667, 0.6667, 0.4585], ["C", 0.8333, 0.0, 0.4585], ["C", 0.6667, 0.1667, 0.4585], ["C", 0.8333, 0.5, 0.4585], ["C", 0.0, 0.8333, 0.4585], ["C", 0.0, 0.3333, 0.4585], ["Si", 0.1667, 0.6667, 0.4187], ["Si", 0.3333, 0.0, 0.4187], ["Si", 0.1667, 0.1667, 0.4187], ["Si", 0.3333, 0.5, 0.4187], ["Si", 0.5, 0.8333, 0.4187], ["Si", 0.5, 0.3333, 0.4187], ["Si", 0.6667, 0.6667, 0.4187], ["Si", 0.8333, 0.0, 0.4187], ["Si", 0.6667, 0.1667, 0.4187], ["Si", 0.8333, 0.5, 0.4187], ["Si", 0.0, 0.8333, 0.4187], ["Si", 0.0, 0.3333, 0.4187], ["C", 1.0, 0.5, 0.4056], ["C", 0.1667, 0.8333, 0.4056], ["C", 0.0, 0.0, 0.4056], ["C", 0.1667, 0.3333, 0.4056], ["C", 0.3333, 0.6667, 0.4056], ["C", 0.3333, 0.1667, 0.4056], ["C", 0.5, 0.5, 0.4056], ["C", 0.6667, 0.8333, 0.4056], ["C", 0.5, 1.0, 0.4056], ["C", 0.6667, 0.3333, 0.4056], ["C", 0.8333, 0.6667, 0.4056], ["C", 0.8333, 0.1667, 0.4056], ["Si", 1.0, 0.5, 0.3656], ["Si", 0.1667, 0.8333, 0.3656], ["Si", 0.0, 0.0, 0.3656], ["Si", 0.1667, 0.3333, 0.3656], ["Si", 0.3333, 0.6667, 0.3656], ["Si", 0.3333, 0.1667, 0.3656], ["Si", 0.5, 0.5, 0.3656], ["Si", 0.6667, 0.8333, 0.3656], ["Si", 0.5, 1.0, 0.3656], ["Si", 0.6667, 0.3333, 0.3656], ["Si", 0.8333, 0.6667, 0.3656], ["Si", 0.8333, 0.1667, 0.3656], ["C", 0.1667, 0.6667, 0.3523], ["C", 0.3333, 0.0, 0.3523], ["C", 0.1667, 0.1667, 0.3523], ["C", 0.3333, 0.5, 0.3523], ["C", 0.5, 0.8333, 0.3523], ["C", 0.5, 0.3333, 0.3523], ["C", 0.6667, 0.6667, 0.3523], ["C", 0.8333, 0.0, 0.3523], ["C", 0.6667, 0.1667, 0.3523], ["C", 0.8333, 0.5, 0.3523], ["C", 0.0, 0.8333, 0.3523], ["C", 0.0, 0.3333, 0.3523], ["H", 0.1667, 0.6667, 0.3297], ["H", 0.3333, 0.0, 0.3297], ["H", 0.1667, 0.1667, 0.3297], ["H", 0.3333, 0.5, 0.3297], ["H", 0.5, 0.8333, 0.3297], ["H", 0.5, 0.3333, 0.3297], ["H", 0.6667, 0.6667, 0.3297], ["H", 0.8333, 0.0, 0.3297], ["H", 0.6667, 0.1667, 0.3297], ["H", 0.8333, 0.5, 0.3297], ["H", 0.0, 0.8333, 0.3297], ["H", 0.0, 0.3333, 0.3297], ["Si", 0.0003, 0.5003, 0.9976], ["Si", 0.1614, 0.8317, 0.9986], ["Si", 0.0024, 0.006, 0.0003], ["Si", 0.1703, 0.3396, 0.9993], ["Si", 0.3292, 0.6696, 0.9995], ["Si", 0.3331, 0.1679, 0.0071], ["Si", 0.4982, 0.5069, 0.9978], ["Si", 0.6634, 0.8362, 0.0008], ["Si", 0.498, 0.9996, 0.9995], ["Si", 0.6675, 0.3317, 0.9995], ["Si", 0.8321, 0.6668, 0.9996], ["Si", 0.8345, 0.1676, 0.9995], ["C", 0.1636, 0.6675, 0.013], ["C", 0.3307, 0.9993, 0.0129], ["C", 0.168, 0.1711, 0.0137], ["C", 0.334, 0.5045, 0.0128], ["C", 0.4969, 0.8341, 0.0135], ["C", 0.5008, 0.3376, 0.0119], ["C", 0.6657, 0.6684, 0.0128], ["C", 0.8334, 0.0017, 0.0133], ["C", 0.6665, 0.1663, 0.013], ["C", 0.833, 0.5001, 0.0122], ["C", 0.9984, 0.8359, 0.0127], ["C", 0.0007, 0.3345, 0.0124], ["Si", 0.1654, 0.6661, 0.0525], ["Si", 0.3326, 0.9988, 0.0535], ["Si", 0.1662, 0.1672, 0.0539], ["Si", 0.3336, 0.5015, 0.0526], ["Si", 0.4994, 0.8332, 0.053], ["Si", 0.5006, 0.3349, 0.0533], ["Si", 0.6661, 0.6669, 0.0527], ["Si", 0.833, 0.9999, 0.053], ["Si", 0.6674, 0.1665, 0.0528], ["Si", 0.834, 0.4999, 0.0524], ["Si", 0.9991, 0.8331, 0.0526], ["Si", 0.0002, 0.3342, 0.0524], ["C", 0.1667, 0.5, 0.0663], ["C", 0.3333, 0.8333, 0.0663], ["C", 0.1667, 1.0, 0.0663], ["C", 0.3333, 0.3333, 0.0663], ["C", 0.5, 0.6667, 0.0663], ["C", 0.5, 0.1667, 0.0663], ["C", 0.6667, 0.5, 0.0663], ["C", 0.8333, 0.8333, 0.0663], ["C", 0.6667, 1.0, 0.0663], ["C", 0.8333, 0.3333, 0.0663], ["C", 0.0, 0.6667, 0.0663], ["C", 0.0, 0.1667, 0.0663], ["Si", 0.1667, 0.5, 0.1062], ["Si", 0.3333, 0.8333, 0.1062], ["Si", 0.1667, 1.0, 0.1062], ["Si", 0.3333, 0.3333, 0.1062], ["Si", 0.5, 0.6667, 0.1062], ["Si", 0.5, 0.1667, 0.1062], ["Si", 0.6667, 0.5, 0.1062], ["Si", 0.8333, 0.8333, 0.1062], ["Si", 0.6667, 1.0, 0.1062], ["Si", 0.8333, 0.3333, 0.1062], ["Si", 0.0, 0.6667, 0.1062], ["Si", 0.0, 0.1667, 0.1062], ["C", 0.1667, 0.6667, 0.1195], ["C", 0.3333, 0.0, 0.1195], ["C", 0.1667, 0.1667, 0.1195], ["C", 0.3333, 0.5, 0.1195], ["C", 0.5, 0.8333, 0.1195], ["C", 0.5, 0.3333, 0.1195], ["C", 0.6667, 0.6667, 0.1195], ["C", 0.8333, 0.0, 0.1195], ["C", 0.6667, 0.1667, 0.1195], ["C", 0.8333, 0.5, 0.1195], ["C", 0.0, 0.8333, 0.1195], ["C", 0.0, 0.3333, 0.1195], ["Si", 0.1667, 0.6667, 0.1593], ["Si", 0.3333, 0.0, 0.1593], ["Si", 0.1667, 0.1667, 0.1593], ["Si", 0.3333, 0.5, 0.1593], ["Si", 0.5, 0.8333, 0.1593], ["Si", 0.5, 0.3333, 0.1593], ["Si", 0.6667, 0.6667, 0.1593], ["Si", 0.8333, 0.0, 0.1593], ["Si", 0.6667, 0.1667, 0.1593], ["Si", 0.8333, 0.5, 0.1593], ["Si", 0.0, 0.8333, 0.1593], ["Si", 0.0, 0.3333, 0.1593], ["C", 1.0, 0.5, 0.1725], ["C", 0.1667, 0.8333, 0.1725], ["C", 0.0, 0.0, 0.1725], ["C", 0.1667, 0.3333, 0.1725], ["C", 0.3333, 0.6667, 0.1725], ["C", 0.3333, 0.1667, 0.1725], ["C", 0.5, 0.5, 0.1725], ["C", 0.6667, 0.8333, 0.1725], ["C", 0.5, 1.0, 0.1725], ["C", 0.6667, 0.3333, 0.1725], ["C", 0.8333, 0.6667, 0.1725], ["C", 0.8333, 0.1667, 0.1725], ["Si", 1.0, 0.5, 0.2124], ["Si", 0.1667, 0.8333, 0.2124], ["Si", 0.0, 0.0, 0.2124], ["Si", 0.1667, 0.3333, 0.2124], ["Si", 0.3333, 0.6667, 0.2124], ["Si", 0.3333, 0.1667, 0.2124], ["Si", 0.5, 0.5, 0.2124], ["Si", 0.6667, 0.8333, 0.2124], ["Si", 0.5, 1.0, 0.2124], ["Si", 0.6667, 0.3333, 0.2124], ["Si", 0.8333, 0.6667, 0.2124], ["Si", 0.8333, 0.1667, 0.2124], ["C", 0.1667, 0.6667, 0.2258], ["C", 0.3333, 0.0, 0.2258], ["C", 0.1667, 0.1667, 0.2258], ["C", 0.3333, 0.5, 0.2258], ["C", 0.5, 0.8333, 0.2258], ["C", 0.5, 0.3333, 0.2258], ["C", 0.6667, 0.6667, 0.2258], ["C", 0.8333, 0.0, 0.2258], ["C", 0.6667, 0.1667, 0.2258], ["C", 0.8333, 0.5, 0.2258], ["C", 0.0, 0.8333, 0.2258], ["C", 0.0, 0.3333, 0.2258], ["H", 0.1667, 0.6667, 0.2483], ["H", 0.3333, 0.0, 0.2483], ["H", 0.1667, 0.1667, 0.2483], ["H", 0.3333, 0.5, 0.2483], ["H", 0.5, 0.8333, 0.2483], ["H", 0.5, 0.3333, 0.2483], ["H", 0.6667, 0.6667, 0.2483], ["H", 0.8333, 0.0, 0.2483], ["H", 0.6667, 0.1667, 0.2483], ["H", 0.8333, 0.5, 0.2483], ["H", 0.0, 0.8333, 0.2483], ["H", 0.0, 0.3333, 0.2483], ["Y", 0.1544, 0.6758, 0.9355], ["O", 0.502, 0.517, 0.9633], ["O", 0.9214, 0.981, 0.9036], ["O", 0.541, 0.3261, 0.7267], ["Y", 0.0113, 0.844, 0.7052], ["O", 0.8363, 0.2183, 0.9024], ["O", 0.6598, 0.8417, 0.966], ["Y", 0.6428, 0.1955, 0.7147], ["O", 0.9018, 0.9258, 0.8007], ["O", 0.9177, 0.9879, 0.6897], ["Y", 0.4842, 0.7038, 0.9334], ["O", 0.5031, 0.0237, 0.6108], ["O", 0.6402, 0.6146, 0.793], ["Y", 0.9825, 0.7974, 0.8896], ["Y", 0.1362, 0.9997, 0.8169], ["O", 0.2506, 0.2225, 0.7939], ["O", 0.0686, 0.8959, 0.7504], ["La", 0.3196, 0.1454, 0.7483], ["O", 0.5933, 0.9393, 0.7962], ["O", 0.8782, 0.5654, 0.9008], ["O", 0.0078, 0.7905, 0.6612], ["Y", 0.8375, 0.7531, 0.7655], ["O", 0.6651, 0.4722, 0.8472], ["O", 0.3468, 0.5184, 0.819], ["O", 0.0059, 0.5008, 0.9633], ["O", 0.9482, 0.2918, 0.7983], ["O", 0.8185, 0.1421, 0.6133], ["O", 0.6347, 0.6952, 0.671], ["O", 0.2351, 0.5899, 0.764], ["O", 0.7825, 0.6931, 0.7205], ["Y", 0.8168, 0.792, 0.6398], ["O", 0.6281, 0.7844, 0.855], ["O", 0.1504, 0.7098, 0.7172], ["O", 0.209, 0.059, 0.6963], ["O", 0.1673, 0.8378, 0.6113], ["La", 0.1338, 0.6744, 0.6458], ["O", 0.7804, 0.2221, 0.7499], ["O", 0.1795, 0.3377, 0.9654], ["O", 0.8235, 0.6459, 0.6121], ["Y", 0.8788, 0.3102, 0.6414], ["Y", 0.4657, 0.35, 0.821], ["Y", 0.7518, 0.7048, 0.8333], ["Y", 0.1483, 0.7455, 0.7644], ["O", 0.9988, 0.9817, 0.6145], ["Y", 0.7999, 0.3693, 0.7825], ["O", 0.3283, 0.9295, 0.6582], ["O", 0.3234, 0.6739, 0.9649], ["O", 0.6696, 0.8271, 0.6123], ["La", 0.4941, 0.7085, 0.7772], ["O", 0.3495, 0.1267, 0.8439], ["O", 0.6701, 0.693, 0.9152], ["O", 0.4928, 0.4887, 0.6147], ["Y", 0.3909, 0.6708, 0.8582], ["O", 0.9262, 0.6035, 0.7771], ["O", 0.194, 0.8585, 0.9025], ["O", 0.0111, 0.0284, 0.966], ["O", 0.1634, 0.3369, 0.6147], ["Y", 0.6959, 0.8548, 0.7066], ["O", 0.8352, 0.1642, 0.9645], ["Y", 0.7289, 0.9993, 0.8786], ["O", 0.6601, 0.3214, 0.9651], ["Y", 0.4788, 0.0326, 0.817], ["Y", 0.4019, 0.0104, 0.8827], ["O", 0.7248, 0.8775, 0.7522], ["O", 0.7104, 0.2985, 0.6713], ["O", 0.9833, 0.8215, 0.8463], ["Y", 0.6516, 0.1409, 0.9377], ["La", 0.5338, 0.892, 0.6411], ["O", 0.3276, 0.6745, 0.675], ["Y", 0.8086, 0.0579, 0.7809], ["O", 0.3368, 0.1682, 0.6132], ["La", 0.6608, 0.4833, 0.9317], ["Y", 0.7455, 0.3444, 0.8747], ["Y", 0.8369, 0.8526, 0.9434], ["Y", 0.1205, 0.2091, 0.6938], ["O", 0.0019, 0.4947, 0.6131], ["O", 0.264, 0.9303, 0.7938], ["O", 0.4904, 0.9971, 0.9657], ["Y", 0.1725, 0.3796, 0.7858], ["O", 0.5551, 0.9379, 0.9078], ["O", 0.1562, 0.8279, 0.9647], ["O", 0.3673, 0.3734, 0.6759], ["O", 0.572, 0.2436, 0.9048], ["O", 0.5719, 0.2573, 0.7967], ["La", 0.0233, 0.2227, 0.932], ["Y", 0.2291, 0.5391, 0.715], ["O", 0.8282, 0.6674, 0.9648], ["O", 0.4671, 0.6366, 0.7265], ["Y", 0.1837, 0.0021, 0.6415], ["O", 0.7016, 0.3328, 0.6115], ["O", 0.1783, 0.3158, 0.7349], ["Y", 0.3223, 0.4922, 0.6429], ["O", 0.643, 0.1264, 0.8546], ["O", 0.0848, 0.3835, 0.6743], ["O", 0.4324, 0.024, 0.7351], ["La", 0.5395, 0.3185, 0.6412], ["O", 0.5962, 0.9812, 0.6916], ["Y", 0.358, 0.8824, 0.6994], ["O", 0.376, 0.8558, 0.8499], ["O", 0.3357, 0.6747, 0.6144], ["O", 0.3071, 0.6175, 0.9023], ["Y", 0.5566, 0.5165, 0.7055]]}, "definitions": "The barrier for holes is the channel's valence edge less the insulator's, and that for electrons is the insulator's conduction edge less the channel's. By our own rule, the glass's valence edge passes over one filled level for every 20 anions, which in oxides usually puts it 0.2 to 0.7 eV under the highest, and with nitrogen can put it further. Its conduction edge passes over up to as many empty levels that are spread over fewer than ten atoms.", "notes_on_the_results": {"caveats": ["Half or more of this design's stacks partly crystallised, so its mean barriers aren't those of a wholly amorphous insulator."]}, "run_times": ["r²SCAN and HSE06 on the channel's crystal (8 atoms): 8 s on 16 vCPUs (Intel Xeon).", "melt, quench and vibrations of the glass with PET-MAD, 6 runs (100 atoms): 1,432 to 2,539 s each on 4 vCPUs (AMD EPYC).", "r²SCAN relaxation of the glass in the DFT code, 6 runs (100 atoms): 116 to 353 s each on 16 vCPUs (AMD EPYC, Intel Xeon).", "levels of the glass in the DFT code, once with HSE06 and twice with dielectric-dependent PBE0, 6 runs (100 atoms): 245 to 661 s each on 16 vCPUs (AMD EPYC, Intel Xeon).", "melt and quench of the insulator on the channel with PET-MAD, 10 runs (270 atoms): 729 to 1,856 s each on 16 vCPUs (AMD EPYC, Intel Xeon).", "r²SCAN relaxation of the stack in the DFT code, 10 runs (366 atoms): 270 to 1,092 s each on 16 vCPUs (Intel Xeon)."]}